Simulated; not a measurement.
{"formula": "SiH2", "space_group": "P2_1/m", "property": "band gap", "method": {"name": "HSE06, without phonons or spin–orbit coupling, but for the values that name the coupling", "program": "dft", "known_error": "In our tests on crystals of molecules or rare-gas atoms, HSE06's gap was 2 to 4.6 eV narrower than our G₀W₀'s and 3.8 narrower than one measured band gap, though 0.3 above one edge of absorption."}, "notes": ["Coordinates of k are in the reciprocal axes of the conventional cell."], "structure": {"cell": {"a": 4.654, "b": 12.96, "c": 6.692, "beta": 97.44}, "sites": [["Si", "2e", 0.0597, 0.25, 0.4308], ["Si", "4f", 0.1869, 0.6032, 0.7085], ["Si", "4f", 0.4555, 0.6591, 1.0117], ["H", "2e", 0.1004, 0.25, 0.6554], ["H", "2e", 0.3562, 0.25, 0.3669], ["H", "4f", -0.0191, 0.5185, 0.7385], ["H", "4f", 0.2395, 0.1221, 0.9792], ["H", "4f", 0.3383, 0.6179, 0.1926], ["H", "4f", 0.391, 0.5654, 0.5712]], "relaxed_in": "r²SCAN+rVV10", "starting_structure": "a calculated one from the Materials Project"}, "values": {"band_gap_eV": 4.4, "gap_type": "indirect", "valence_top_at": "Γ", "conduction_bottom_at": "zone-boundary point k = (0, 0, 0.5)", "least_direct_gap_eV": 4.51, "least_direct_gap_at": "zone-boundary point k = (0, 0, 0.5)", "band_gap_with_spin_orbit_eV": 4.4}, "ground_state": {"method": "r²SCAN+rVV10", "program": "dft", "energy_above_hull_meV_per_atom": 51, "band_gap_eV": 3.74, "magnetic_order": "none"}, "notes_on_the_results": {"notes": ["Spin–orbit coupling doesn't change the gap in r²SCAN on this structure, and so is taken not to change HSE06's."]}, "run_times": {"this_property": ["HSE06 single point with band energies (30 atoms, 16 k-points, bands at 6 k-points): 13 s on 16 vCPUs (AMD EPYC).", "r²SCAN single point (30 atoms, 24 k-points): 8 s on 4 vCPUs (AMD EPYC).", "r²SCAN single point (30 atoms, 96 k-points): 8 s on 16 vCPUs (AMD EPYC).", "r²SCAN single point with band energies, 3 runs (30 atoms, 24 k-points): from 6 s (bands at 10 k-points) to 8 s (bands at 77 k-points) on 16 vCPUs (AMD EPYC), summing to 21 s.", "r²SCAN+SOC single point with band energies (30 atoms, 24 k-points, with a search for the band edges over many further k-points): 10 s on 16 vCPUs (AMD EPYC).", "Together these used 14 vCPU-minutes.", "Of these, the runs added for a study of the band edges with spin–orbit coupling (methods run: r²SCAN, r²SCAN+SOC) used 11 vCPU-minutes.", "A calculation may also rest on runs that weren't added for it."]}}